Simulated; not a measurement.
{"formula": "GaPaMoO6", "space_group": "P4_2nm", "property": "band gap", "method": {"name": "HSE06, without phonons or spin–orbit coupling, but for the values that name the coupling", "program": "dft", "known_error": "In our three tests on gaps that end in an empty f level, HSE06 without spin–orbit coupling lay 0 to 1.1 eV above the measured optical gap."}, "notes": ["HSE06's band edges were sought on its k-mesh, at points where the ground state's bands lie at or near their edges, and where its own levels pointed to a narrower gap. So a place that symmetry doesn't fix is usually taken from those bands, and is only rough.", "The change that spin–orbit coupling makes to the gap is from HSE06 made self-consistent with it.", "Coordinates of k are in the reciprocal axes of the conventional cell.", "The remaining notes are on the crystal's structure and ground state.", "Few compounds of Pa have been made, so a missing competing phase is likelier than usual."], "structure": {"cell": {"a": 4.776, "c": 9.557}, "sites": [["Ga", "2a", 0, 0, 0], ["Pa", "2a", 0, 0, 0.3432], ["Mo", "2a", 0, 0, 0.6648], ["O", "4c", 0.1842, 0.1842, 0.8377], ["O", "4c", 0.2173, 0.2173, 0.1582], ["O", "4c", 0.2164, 0.2164, 0.5108]], "relaxed_in": "r²SCAN", "starting_structure": "a calculated one from the Alexandria database"}, "values": {"band_gap_eV": 1.69, "gap_type": "indirect, but nearly direct", "valence_top_at": "A", "conduction_bottom_at": "near k = (0.5, 0.14, 0.5)", "least_direct_gap_eV": 1.7, "least_direct_gap_at": "A", "band_gap_with_spin_orbit_eV": 1.68, "gap_type_with_spin_orbit": "direct, or nearly so", "least_direct_gap_with_spin_orbit_eV": 1.68}, "ground_state": {"method": "r²SCAN", "program": "dft", "energy_above_hull_meV_per_atom": 159, "band_gap_eV": 0.48, "band_gap_with_spin_orbit_eV": 0.45, "magnetic_order": "none"}, "notes_on_the_results": {"notes": ["The coupling changes the ground state's gap by at most a third, and on average narrows its direct gaps by under a third of the least one, so the bands are taken not to be inverted by it."]}, "run_times": {"this_property": ["HSE06 single point with band energies (18 atoms, 64 k-points, bands at 2 k-points): 1.9 min on 16 vCPUs (Intel Xeon).", "HSE06+SOC single point with band energies (18 atoms, 64 k-points, bands at 2 k-points): 7.8 min on 32 vCPUs (Intel Xeon).", "Together these used 4.6 vCPU-hours."]}}